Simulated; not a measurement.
{"material": "amorphous Co₈₇B₁₃", "nominal_atomic_percent": {"B": 13.0, "Co": 87.0}, "how_its_cells_were_made": "The learned potential PET-OMat-S 1.0 cooled 4 melts of about 100 atoms (starting temperature 2500 to 2600 K) at 70 to 72 K/ps, with its pressure corrected to DFT's, to 45% of their starting temperature, and then to 300 K in a few ps. VASP, in r²SCAN at one k-point, with collinear spin from a ferromagnetic start, then relaxed each glass's atoms and volume at 0 K. So fast a quench leaves more disorder than a real glass has, and the composition may really crystallise or unmix.", "cell": "Number 2 of 4. One cell's values scatter about the glass's.", "atoms_in_the_cell": {"B": 13, "Co": 87}, "structure": {"method": "A learned potential's quench, relaxed in r²SCAN by VASP.", "cubic_cell_side_angstrom": 10.062, "positions_angstrom": {"B": [[1.23, 2.0, 1.75], [4.12, 5.36, 4.56], [1.64, 5.81, 0.26], [3.15, 1.72, 4.06], [5.94, 4.03, 2.69], [7.48, 5.99, 0.37], [1.29, 5.36, 7.41], [4.79, 1.11, 1.65], [1.87, 7.94, 8.28], [3.15, 10.03, 6.74], [5.96, 0.37, 4.38], [8.55, 6.33, 1.85], [1.88, 7.54, 5.01]], "Co": [[4.37, 7.93, 9.37], [0.57, 6.64, 1.84], [7.51, 2.65, 7.63], [7.84, 2.07, 0.48], [8.9, 7.59, 0.28], [0.41, 9.05, 1.56], [8.67, 0.62, 8.44], [5.61, 6.04, 8.83], [3.2, 2.18, 2.0], [4.17, 1.52, 9.76], [2.71, 9.38, 4.91], [8.81, 8.4, 7.49], [3.84, 7.29, 4.28], [6.96, 0.04, 6.69], [1.2, 9.23, 6.78], [8.46, 6.29, 6.08], [3.48, 4.13, 7.87], [9.55, 2.86, 9.09], [0.92, 1.22, 7.94], [9.51, 2.5, 6.57], [4.31, 8.04, 1.8], [6.68, 0.59, 2.3], [3.38, 7.9, 6.88], [4.4, 1.08, 5.55], [4.89, 9.74, 7.87], [9.36, 4.68, 7.61], [4.68, 5.67, 6.63], [0.44, 6.63, 8.86], [3.43, 3.45, 5.27], [3.32, 1.84, 7.58], [3.21, 6.09, 1.55], [10.04, 6.92, 4.2], [3.91, 4.23, 2.87], [7.48, 4.25, 9.38], [2.03, 5.6, 3.62], [0.39, 4.69, 5.32], [6.07, 6.65, 5.1], [8.23, 4.08, 5.2], [1.59, 4.2, 1.55], [2.12, 7.87, 0.3], [7.91, 8.27, 5.21], [8.01, 6.43, 8.47], [0.32, 9.08, 9.12], [5.71, 2.8, 1.15], [5.47, 5.23, 0.83], [0.23, 9.24, 4.34], [2.68, 9.79, 8.78], [0.17, 0.95, 0.27], [5.45, 3.39, 8.87], [6.94, 8.7, 9.0], [1.63, 0.6, 3.13], [0.6, 7.04, 6.52], [9.23, 0.8, 2.4], [5.45, 6.1, 2.92], [2.81, 9.98, 1.1], [6.39, 1.09, 8.97], [1.33, 4.31, 9.1], [9.3, 0.3, 6.13], [8.09, 9.76, 0.6], [6.59, 7.63, 1.16], [6.18, 8.43, 3.4], [4.2, 10.03, 3.21], [9.66, 4.73, 3.11], [1.73, 1.39, 5.59], [5.31, 2.96, 6.64], [9.5, 5.11, 0.32], [8.54, 8.29, 2.73], [5.89, 4.27, 4.7], [7.61, 2.68, 3.15], [5.2, 2.21, 3.54], [1.99, 2.24, 9.84], [1.55, 3.1, 3.64], [6.23, 7.62, 7.14], [2.92, 6.2, 8.65], [7.6, 4.51, 1.75], [2.13, 8.18, 2.87], [6.82, 4.87, 7.05], [2.53, 5.71, 5.92], [7.97, 0.19, 4.19], [1.57, 3.4, 6.83], [3.57, 4.05, 0.21], [9.59, 3.02, 1.59], [9.66, 2.13, 4.3], [7.02, 1.99, 5.35], [5.39, 9.67, 0.5], [5.11, 8.9, 5.5], [7.78, 6.13, 3.71]]}}, "density": {"method": "The volume that VASP's r²SCAN gave after the learned potential's quench.", "known_error": "Against 31 measured amorphous metals it was 3% high on average, and its root-mean-square error in a change was 9%.", "g_per_cm3": 8.59}}